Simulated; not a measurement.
{"formula": "La2MgZnTe5", "space_group": "Cmc2_1", "property": "point defect", "of": {"defect": "Mn on Mg's site"}, "method": {"name": "r²SCAN+rVV10 supercell at one k-point, searched from several starting structures in PBEsol, corrected for its size, and set against HSE06's band edges", "program": "VASP 6.6.1, with our DFT code for the band edges and the permittivity, and pydefect 0.10.1 for the correction", "known_error": "Twenty-nine levels of Ti to Cu, nearly all in tetrahedral semiconductors, were 0.2 eV from measured ones on average, but both in gaps of over 3.5 eV were 0.8 too high; formation energies were 0.5 eV off for Schottky and Frenkel pairs, nearly all in halides, and a like calculation of neutral oxygen vacancies was 0.8 eV off."}, "notes": ["Charges from +5 to −3 were calculated, in a supercell of 54 atoms whose images lie 11.5 Å apart. There, at one mean-value k-point, away from Γ, VASP relaxed 52 defect structures with PBEsol, and then, with r²SCAN+rVV10, the best at each charge that the defect held. A relaxation stops, often at its first step in the second functional, once it is predicted to gain under 4 meV more in the first or 8 meV in the second, and that gain is counted. One that runs out of steps may have up to 50 meV left. The size correction (after Kumagai and Oba) uses a static permittivity of 19 to 20 by axis.", "Where Mn has a partly filled d or f shell, its levels are less sure, since r²SCAN misplaces such a shell. Much of the conduction-band bottom lies on La, whose 4f levels r²SCAN+rVV10 misplaces, so the defect's levels are less sure than usual.", "Only the nearest neighbours are listed, so longer bonds may be left out.", "The remaining notes are on the crystal's structure and ground state.", "Without spin–orbit coupling, a narrow gap in r²SCAN+rVV10 of a compound of Sb, Te, Hg or Tl can be too wide as well as too narrow.", "With spin–orbit coupling a gap in r²SCAN+rVV10 is usually too narrow, so it needn't be nearer the real one than the gap without."], "caution": "Some of these results are doubtful; see the notes after them.", "structure": {"cell": {"a": 4.366, "b": 19.011, "c": 12.95}, "sites": [["La", "4a", 0, 0.1132, 0], ["La", "4a", 0, 0.1307, 0.3839], ["Mg", "4a", 0, 0.2025, 0.6738], ["Zn", "4a", 0, 0.4367, 0.2318], ["Te", "4a", 0, 0.0468, 0.6246], ["Te", "4a", 0, 0.2861, 0.0231], ["Te", "4a", 0, 0.3103, 0.3335], ["Te", "4a", 0, 0.3544, 0.688], ["Te", "4a", 0, 0.4977, 0.9078]], "relaxed_in": "r²SCAN+rVV10", "starting_structure": "a calculated one from the Alexandria database"}, "values": {"host_band_gap_eV": 1.37, "stable_charges": [0], "transition_levels": [], "formation_energy_with_fermi_level_at_valence_band_top_eV": {"0": 0.06}, "formation_energy_with_fermi_level_in_mid_gap_eV": 0.06, "growth_for_these_energies": {"favours_the_defect": "most", "chemical_potentials_from_elements_at_0_K_eV": {"Mn": -0.67, "Mg": -1.6}, "in_equilibrium_with": ["the phases into which the crystal would decompose, in its place", "solid MgTe from the Materials Project", "solid MnTe from our own calculations"]}, "unpaired_electrons": {"0": 5}}, "ground_state": {"method": "r²SCAN+rVV10", "program": "our DFT code", "energy_above_hull_meV_per_atom": 21, "magnetic_order": "none"}, "notes_on_the_results": {"notes": ["Aligned by the mean electrostatic potential, HSE06's valence-band top lies 0.24 eV below r²SCAN+rVV10's, and its conduction-band bottom 0.07 eV above r²SCAN+rVV10's, whose gap is 1.06 eV with the supercell's settings. These values leave out spin–orbit coupling, which narrows the ground state's gap by 0.20 eV. Unless it is said below, a deep level stays put while those edges move, so its depth changes by that edge's shift.", "The defect is neutral at every Fermi level, with no level in the gap. No positive state was found to be stable in the gap (though the crossing (+4/0) lies only 0.32 eV inside the valence band).", "At a charge of 0, with five unpaired electrons and 96% of the atoms' spin on one Mn, it has 6 Te at 2.89 to 3.04 Å and 2 Zn at 3.49 Å, where Mg had 6 Te at 2.89 to 3.03 Å and 2 Zn at 3.51 Å.", "These energies put the crystal 21 meV per atom above its competing phases of other formulas, which is within the functional's error, so it is taken as level with them, which narrows the chemical potentials' range or fixes them.", "These numbers aren't settled, and are only for information. With the Fermi level at the valence-band top, the formation energy came out at 3.49 eV at a charge of +5.", "With the Fermi level at the valence-band top, the formation energy is 1.32 eV at a charge of +4 and 8.55 eV at −3. By these runs those charges are never stable, and in a larger cell the defect may not keep them.", "Elemental Mn is taken as antiferromagnetic, body-centred cubic δ-Mn. That came out below α-Mn, the real form at room temperature, in the collinear magnetic orders that we calculated."]}, "run_times": {"this_property": ["Our DFT code, r²SCAN single point, 2 runs (18 atoms): 21 s (20 k-points) and 51 s (80 k-points) on 4 vCPUs (AMD EPYC).", "Our DFT code, r²SCAN single point with band energies (18 atoms, 20 k-points, bands at 48 k-points): 22 s on 16 vCPUs (AMD EPYC).", "Our DFT code, r²SCAN single point with band energies, 2 runs (18 atoms): 28 s (60 k-points, bands at 4 k-points) and 34 s (20 k-points, bands at 16 k-points) on 4 vCPUs (AMD EPYC).", "Our DFT code, HSE06 single point with band energies (18 atoms, 48 k-points, bands at 1 k-point): 13 min on 32 vCPUs (AMD EPYC).", "Our DFT code, r²SCAN DFPT Γ-point phonons, permittivity and Born charges with their ground state (18 atoms, 81 k-points, further k-points of its own for the field's response): 5.0 min on 16 vCPUs (AMD EPYC).", "pydefect, finite-size charge corrections, 59 runs: 2 to 4 s each on 4 vCPUs, summing to 2.4 min.", "Its runs, timed or not, include those on the perfect crystal, and any on an element, but not those behind its hull of competing phases."]}}